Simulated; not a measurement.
{"formula": "Sr3In9Al2", "space_group": "Immm", "property": "relaxed structure and formation energy", "method": {"name": "r²SCAN", "program": "dft", "known_error": "On alloys and other crystals with few anions or none in our tests, it missed measured formation enthalpies by 0.05 eV per atom and volumes by 1.5% on average. Its competing phases and elements may have used any of our builds. Put on one zero, their energies agreed within 0.13 meV per atom in nine of ten, but about one magnetic run in fifty ended in another state."}, "notes": ["A learned potential took the relaxation's first steps, and DFT finished it. No distortion of lower symmetry was looked for, except any that an order of spins or orbitals brings, so the crystal may be unstable against one.", "The hull is built from a list of measured and predicted phases of these elements, in the same method. Most of those were relaxed by a learned potential and then loosely by DFT, which in a few left the potential's cell as it was.", "The states at the Fermi level are averaged over about 0.1 eV.", "A label such as Sr1 counts that element's sites, in the structure's order.", "The formation energy is relative to fcc Sr (ferromagnetic in r²SCAN, unlike the real metal; the moments lower that metal by about 8 meV per Sr atom), tetragonal In and fcc Al.", "Our list of phases has no other structure of this formula, so none was compared."], "values": {"formation_energy_eV_per_atom": -0.36, "energy_above_hull_meV_per_atom": 57, "cohesive_energy_eV_per_atom": 2.8, "band_gap_eV": 0.0, "states_at_fermi_level_per_eV_per_atom": 0.36, "unenhanced_sommerfeld_coefficient_mJ_per_K2_per_mol_of_atoms": 0.86, "density_g_per_cm3": 5.91, "volume_Å3_per_atom": 27.09, "magnetic_order": "none", "dimensions_of_bonding": 3, "is_polar": false, "nearest_neighbours_Å": {"In–Al": 2.87, "In–In": 2.9, "Sr–Al": 3.46, "Sr–In": 3.53}, "neighbours": {"Sr1": "12 In (8 at 3.56 and 4 at 3.69 Å)", "Sr2": "2 Al at 3.46 Å and 12 In at 3.53 to 3.97 Å", "In1": "4 In at 3.16 Å, 4 Al at 3.35 Å and 4 Sr at 3.53 Å [cuboctahedron]", "In2": "4 In (2 at 2.97, 1 at 3.01 and 1 at 3.16 Å), 2 Al at 3.10 Å and 4 Sr (2 at 3.55, 1 at 3.69 and 1 at 3.97 Å) [3 more In at 3.84 to 3.96 Å]", "In3": "1 Al at 2.87 Å, 4 In (1 at 2.90, 2 at 2.97 and 1 at 3.01 Å) and 4 Sr (2 at 3.56 and 2 at 3.57 Å)", "Al": "8 In (2 at 2.87, 4 at 3.10 and 2 at 3.35 Å) and 2 Sr at 3.46 Å"}, "lowest_mixture_of_other_formulas": [{"formula": "SrIn4", "space_group": "I4/mmm", "share_of_atoms": 0.536, "formation_energy_eV_per_atom": -0.407, "structure_is_from": "the Materials Project"}, {"formula": "SrIn2", "space_group": "P6_3/mmc", "share_of_atoms": 0.321, "formation_energy_eV_per_atom": -0.621, "structure_is_from": "the Materials Project"}, {"formula": "Al", "share_of_atoms": 0.143}], "energy_above_that_mixture_meV_per_atom": 57}, "structure": {"cell": {"a": 4.855, "b": 11.317, "c": 13.807}, "sites": [["Sr", "2a", 0, 0, 0], ["Sr", "4i", 0, 0, 0.3142], ["In", "2d", 0.5, 0, 0.5], ["In", "8l", 0, 0.2779, 0.1392], ["In", "8l", 0, 0.3718, 0.3436], ["Al", "4h", 0, 0.2045, 0.5]], "relaxed_in": "r²SCAN", "before_relaxation": {"source": "a calculated one from the Alexandria database", "space_group": "Immm", "cell": {"a": 4.855, "b": 11.5, "c": 13.911}, "sites": [["Sr", "2a", 0, 0, 0], ["Sr", "4i", 0, 0, 0.3135], ["In", "2d", 0.5, 0, 0.5], ["In", "8l", 0, 0.2785, 0.1394], ["In", "8l", 0, 0.3726, 0.3449], ["Al", "4h", 0, 0.2019, 0.5]]}}, "notes_on_the_results": {"notes": ["No moments survive from a start with parallel spins."]}, "run_times": {"relaxation_and_ground_state": ["The learned potential PET-MAD, first guess at the structure, which DFT may not use (14 atoms): 9 s on 4 vCPUs (Intel Xeon).", "r²SCAN single point, 2 runs (14 atoms): 15 s (96 k-points, light settings) and 18 s (24 k-points, spin-polarised) on 4 vCPUs (AMD EPYC).", "r²SCAN single point, 2 runs (14 atoms): 9 s (96 k-points, spin-polarised, light settings) and 11 s (288 k-points) on 16 vCPUs (AMD EPYC).", "r²SCAN relaxation, 2 runs (14 atoms): 15 s (135 k-points, 5 steps) and 24 s (288 k-points, 6 steps) on 16 vCPUs (AMD EPYC).", "r²SCAN single point with band energies (14 atoms, 135 k-points, bands at 118 k-points): 14 s on 16 vCPUs (AMD EPYC).", "Together these used 22 vCPU-minutes."]}}